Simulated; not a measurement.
{"series": "cyclo[C(C)CCHCHCH]* → CCHCHCHCC*, on the clean faces of conductors", "what_changes": "the face", "about": "These values are gathered from the members' own records, and the series may have further members that aren't given here. A pair of members is compared in the methods that have both. The methods disagree on it if two put it in opposite orders, each by more than any stated margin, and it's otherwise too close to tell if one is within that margin. Signs are counted likewise. A percentage is null where the mean size is within the margin. Agreement between methods doesn't show that they're right.", "quantities": [{"quantity": "the reaction's energy, in eV", "methods_and_checks": ["Plane-wave PAW DFT. rev-vdW-DF2 made the structures and vibrations, from starts that learned potentials proposed, and r²SCAN+rVV10, optB88-vdW and RPBE are single points on those structures. optB88-vdW is close kin to rev-vdW-DF2, so their agreement shows little, and RPBE has no dispersion, so it binds large fragments too weakly. A star marks what is adsorbed. Each fragment is alone in its cell on a clean face, where a film that grows is crowded and rough. Energies are electronic, with no zero-point energy unless they say so. Against 9 binding energies of H, O and small molecules on Ru, Rh and Ir, derived from measurements, the mean absolute error was 0.33 eV (29% of the mean size) in rev-vdW-DF2, 0.49 (43%) in r²SCAN+rVV10, 0.33 (29%) in optB88-vdW and 0.29 (25%) in RPBE. In rev-vdW-DF2, all of them were too strong. RPBE's error is mostly that of NH₃ and two alkanes, which it binds too weakly or not at all. In rev-vdW-DF2, 7 differences between them of over 0.2 eV (0.61 on average) were 25% off, and 100% had the right sign. So rev-vdW-DF2 missed our pass mark (0.2 eV and 25%, with differences under 50% off and 85% right in sign). Trends between faces are barely tested. No measured case had a halogen, a precursor or a large ligand, or was on Mo or a compound."], "members": [{"member": "Al₃Sc(111)", "rev-vdW-DF2": 0.57, "r²SCAN+rVV10": 0.64, "optB88-vdW": 0.46, "RPBE": 0.32}, {"member": "Ir(111)", "rev-vdW-DF2": -0.29, "r²SCAN+rVV10": -0.3, "optB88-vdW": -0.37, "RPBE": -0.51}, {"member": "Ir(211)", "rev-vdW-DF2": 0.02, "r²SCAN+rVV10": 0.06, "optB88-vdW": 0.12, "RPBE": 0.21}, {"member": "NiAl(110)", "rev-vdW-DF2": 0.14, "r²SCAN+rVV10": 0.05, "optB88-vdW": 0.1, "RPBE": -0.09}, {"member": "Rh(111)", "rev-vdW-DF2": -0.41, "r²SCAN+rVV10": -0.42, "optB88-vdW": -0.47, "RPBE": -0.63}, {"member": "Rh(211)", "rev-vdW-DF2": -0.44, "r²SCAN+rVV10": -0.43, "optB88-vdW": -0.44, "RPBE": -0.54}, {"member": "Ru(0001)", "rev-vdW-DF2": -0.43, "r²SCAN+rVV10": -0.51, "optB88-vdW": -0.42, "RPBE": -0.47}], "agreement": {"margin": 0.05, "all methods but RPBE": {"on_each_member's_sign": {"agree": 5, "disagree": 0, "too_close_to_tell": 2}, "on_each_pair's_order": {"agree": 16, "disagree": 0, "too_close_to_tell": 5}}, "all methods": {"on_each_member's_sign": {"agree": 5, "disagree": 1, "too_close_to_tell": 1}, "on_each_pair's_order": {"agree": 15, "disagree": 3, "too_close_to_tell": 3}}, "r²SCAN+rVV10 against rev-vdW-DF2": {"on_each_member's_sign": {"agree": 5, "disagree": 0, "too_close_to_tell": 2}, "on_each_pair's_order": {"agree": 17, "disagree": 0, "too_close_to_tell": 4}, "mean_difference": -0.01, "mean_absolute_difference_as_percent_of_the_mean_size": 13.5, "mean_absolute_difference_in_changes_between_members_as_percent_of_their_mean_size": 16.1}, "optB88-vdW against rev-vdW-DF2": {"on_each_member's_sign": {"agree": 6, "disagree": 0, "too_close_to_tell": 1}, "on_each_pair's_order": {"agree": 16, "disagree": 0, "too_close_to_tell": 5}, "mean_difference": -0.0257, "mean_absolute_difference_as_percent_of_the_mean_size": 17.4, "mean_absolute_difference_in_changes_between_members_as_percent_of_their_mean_size": 18.9}, "RPBE against rev-vdW-DF2": {"on_each_member's_sign": {"agree": 5, "disagree": 1, "too_close_to_tell": 1}, "on_each_pair's_order": {"agree": 15, "disagree": 1, "too_close_to_tell": 5}, "mean_difference": -0.124, "mean_absolute_difference_as_percent_of_the_mean_size": 54.3, "mean_absolute_difference_in_changes_between_members_as_percent_of_their_mean_size": 39.6}}}, {"quantity": "the barrier, as the rise from the reactants to the highest of them, the top and the products, in eV", "methods_and_checks": ["Plane-wave PAW DFT. rev-vdW-DF2 made the structures and vibrations, from starts that learned potentials proposed, and r²SCAN+rVV10, optB88-vdW and RPBE are single points on those structures. optB88-vdW is close kin to rev-vdW-DF2, so their agreement shows little, and RPBE has no dispersion, so it binds large fragments too weakly. A star marks what is adsorbed. Each fragment is alone in its cell on a clean face, where a film that grows is crowded and rough. Energies are electronic, with no zero-point energy unless they say so. Against 15 barriers of small molecules on Ru, Rh, Ir and NiAl, derived from measurements (three are those of functionals that match molecular beams, one of them RPBE), the mean absolute error was 0.41 eV (46% of the mean size) in rev-vdW-DF2, 0.50 (55%) in r²SCAN+rVV10, 0.35 (39%) in optB88-vdW and 0.16 (18%) in RPBE. On average rev-vdW-DF2 put the 7 from the gas 0.56 eV (77%) too low, the 5 splittings on the surface 0.29 eV (31%) too low and the 3 recombinations 0.28 eV (22%) too high. In rev-vdW-DF2, 29 differences between them of over 0.2 eV (0.87 on average) were 58% off, and 86% had the right sign. So rev-vdW-DF2 missed our pass mark (0.2 eV and 25%, with differences under 50% off and 85% right in sign). RPBE met it. Trends between faces are barely tested. No measured case had a halogen, a precursor or a large ligand, or was on Mo or a silicide."], "members": [{"member": "Al₃Sc(111)", "rev-vdW-DF2": 0.74, "r²SCAN+rVV10": 0.86, "optB88-vdW": 0.68, "RPBE": 0.51}, {"member": "Ir(111)", "rev-vdW-DF2": 0.95, "r²SCAN+rVV10": 1.03, "optB88-vdW": 0.93, "RPBE": 0.8}, {"member": "Ir(211)", "rev-vdW-DF2": 1.22, "r²SCAN+rVV10": 1.24, "optB88-vdW": 1.37, "RPBE": 1.53}, {"member": "NiAl(110)", "rev-vdW-DF2": 0.64, "r²SCAN+rVV10": 0.61, "optB88-vdW": 0.57, "RPBE": 0.5}, {"member": "Rh(111)", "rev-vdW-DF2": 0.73, "r²SCAN+rVV10": 0.79, "optB88-vdW": 0.71, "RPBE": 0.57}, {"member": "Rh(211)", "rev-vdW-DF2": 0.71, "r²SCAN+rVV10": 0.74, "optB88-vdW": 0.74, "RPBE": 0.72}, {"member": "Ru(0001)", "rev-vdW-DF2": 0.79, "r²SCAN+rVV10": 0.86, "optB88-vdW": 0.69, "RPBE": 0.46}], "agreement": {"margin": 0.05, "all methods but RPBE": {"on_each_member's_sign": {"agree": 7, "disagree": 0}, "on_each_pair's_order": {"agree": 15, "disagree": 1, "too_close_to_tell": 5}}, "all methods": {"on_each_member's_sign": {"agree": 7, "disagree": 0}, "on_each_pair's_order": {"agree": 13, "disagree": 4, "too_close_to_tell": 4}}, "r²SCAN+rVV10 against rev-vdW-DF2": {"on_each_member's_sign": {"agree": 7, "disagree": 0}, "on_each_pair's_order": {"agree": 17, "disagree": 0, "too_close_to_tell": 4}, "mean_difference": 0.05, "mean_absolute_difference_as_percent_of_the_mean_size": 7.1, "mean_absolute_difference_in_changes_between_members_as_percent_of_their_mean_size": 26.8}, "optB88-vdW against rev-vdW-DF2": {"on_each_member's_sign": {"agree": 7, "disagree": 0}, "on_each_pair's_order": {"agree": 15, "disagree": 0, "too_close_to_tell": 6}, "mean_difference": -0.0129, "mean_absolute_difference_as_percent_of_the_mean_size": 7.8, "mean_absolute_difference_in_changes_between_members_as_percent_of_their_mean_size": 43.4}, "RPBE against rev-vdW-DF2": {"on_each_member's_sign": {"agree": 7, "disagree": 0}, "on_each_pair's_order": {"agree": 13, "disagree": 2, "too_close_to_tell": 6}, "mean_difference": -0.0986, "mean_absolute_difference_as_percent_of_the_mean_size": 23.0, "mean_absolute_difference_in_changes_between_members_as_percent_of_their_mean_size": 106.1}}}]}